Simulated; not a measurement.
{"step": "CH3NC(CH3)N* → CH3NC(CH2)N* + H*", "face": "RuAl(100)", "about": "Part of a network of reactions for the thermal atomic layer deposition of RuAl on itself. The slab was cut from the crystal at rev-vdW-DF2's lattice (a = 2.993 Å), and is 8.8 Å thick, with its lowest 57% of atoms held and Al outermost. In rev-vdW-DF2 it had the lowest surface energy of 8 endings of 5 low-index faces that aren't polar, each in its smallest cell, at chemical potentials midway between those of the film's equilibria with its two neighbouring solids. In rev-vdW-DF2's tests of this slab with Cl, CO and an adatom, a finer k-mesh than the energies' moved an energy of adsorption by up to 0.02 eV (0.9%), a wider cell (where the site was the same) by 0.02 eV (0.9%), and more held layers by 0.02 eV (1.2%), where the percentages are of those energies' mean size.", "method": "Plane-wave PAW DFT in our DFT code. rev-vdW-DF2 made the structures and vibrations, from starts that learned potentials proposed, and r²SCAN+rVV10, optB88-vdW and RPBE are single points on those structures. optB88-vdW is close kin to rev-vdW-DF2, so their agreement shows little, and RPBE has no dispersion, so it binds large fragments too weakly. A star marks what is adsorbed. Each fragment is alone in its cell on a clean face, where a film that grows is crowded and rough. Energies are electronic, with no zero-point energy unless they say so. The slab is Al48Ru36, with its lowest 48 atoms held, in a cell of 1.07 nm² by 27.5 Å, with a dipole correction. Its k-mesh is 2×2 shifted for structures and 3×3 for energies, which are extrapolated from a Gaussian smearing of 0.2 eV. Each energy had a search for lower electronic states. rev-vdW-DF2's also tested for a magnet, and the other methods have spin only where it found one. Wavenumbers are with the slab held still, so by the reduced mass the stretch of a bond to one of its atoms is too low, by up to about half where that atom is much the lighter. Reactants and products are each at their lowest found, and apart, from runs that aren't among those timed here. Atoms count as bonded within 1.22 times the sum of their covalent radii plus 0.1 Å, and hollows of different stacking aren't told apart.", "search": "The learned potential PET-MAD began 18 scans and 40 guesses with the bonds half made, and refined the lowest, which it also tried at 24 other places. Another learned potential climbed from 32 copies of the lowest tops. DFT tried 2 of the lowest paths, and a lower one may exist. Moves between sites and conformers are taken to be faster than the step. One calculator jumped between all these structures, which is the likely cause of any warning on its trajectory's energy.", "known_errors": ["Against 15 barriers of small molecules on Ru, Rh, Ir and NiAl, derived from measurements (three are those of functionals that match molecular beams, one of them RPBE), the mean absolute error was 0.41 eV (46% of the mean size) in rev-vdW-DF2, 0.50 (55%) in r²SCAN+rVV10, 0.35 (39%) in optB88-vdW and 0.16 (18%) in RPBE. On average rev-vdW-DF2 put the 7 from the gas 0.56 eV (77%) too low, the 5 splittings on the surface 0.29 eV (31%) too low and the 3 recombinations 0.28 eV (22%) too high. In rev-vdW-DF2, 29 differences between them of over 0.2 eV (0.87 on average) were 58% off, and 86% had the right sign. So rev-vdW-DF2 missed our pass mark (0.2 eV and 25%, with differences under 50% off and 85% right in sign). RPBE met it. Trends between faces are barely tested. No measured case had a halogen, a precursor or a large ligand, or was on Mo or a silicide.", "A random 162 steps were searched again on PET-MAD alone, about three times as hard and from another seed. In rev-vdW-DF2 its top was over 0.1 eV lower (about 14% of a typical barrier) in 24, and that much higher in 11. Only 10 of the lower ones were converged saddles that lead to the products, and those were at most 0.5 eV lower.", "As a test of the program alone, VASP made r²SCAN+rVV10 single points on the same structures for 1099 steps of smaller fragments without spin. Its barriers differed from our DFT code's by a mean 0.004 eV (0.6% of their mean size), and by at most 0.03."], "outcome": "The top is a saddle that was converged on DFT's forces, with a negative curvature along its mode. DFT relaxations from its two sides gave the structures before and after it. Those could stop at 0.05 eV/Å, so either may be a shelf and no true minimum.", "top_above_the_reactants_eV": {"rev-vdW-DF2": 1.26, "r²SCAN+rVV10": 1.25, "optB88-vdW": 1.34, "RPBE": 1.53, "range": "0.28 eV, 21% of their mean size (0.09 eV without RPBE)"}, "reaction_energy_eV": {"rev-vdW-DF2": -0.1, "r²SCAN+rVV10": 0.01, "optB88-vdW": -0.14, "RPBE": 0.09, "range": "0.23 eV, of values near zero (0.15 eV without RPBE)", "signs": "differ, but only by RPBE's"}, "rates": {"about": "By transition-state theory, at kT/h over the highest in free energy of the top and the two sides, with no tunnelling, diffusion or count of equivalent paths. Where two fragments meet, a constant is per site, and is to be multiplied by both coverages. The adsorbate's atoms vibrate harmonically on a rigid slab, with imaginary modes and those under 50 cm⁻¹ raised to that, which understates the entropy of what is loosely bound.", "°C": [200, 300, 400], "forward": {"rev-vdW-DF2_zero_point_change_to_the_top_eV": -0.16, "rev-vdW-DF2_prefactor_over_the_top_at_300_°C_per_s": "6.7e+11", "log10_rate_constant_per_s": {"rev-vdW-DF2": [0.1, 2.2, 3.6], "r²SCAN+rVV10": [0.2, 2.2, 3.7], "optB88-vdW": [-0.8, 1.4, 3.0], "RPBE": [-2.8, -0.3, 1.6], "range": [3.0, 2.5, 2.1], "range_without_RPBE": [1.0, 0.8, 0.7]}}, "backward": {"rev-vdW-DF2_zero_point_change_to_the_top_eV": -0.04, "rev-vdW-DF2_prefactor_over_the_top_at_300_°C_per_s": "1.4e+13", "log10_rate_constant_per_s": {"rev-vdW-DF2": [-0.9, 1.6, 3.3], "r²SCAN+rVV10": [0.3, 2.6, 4.2], "optB88-vdW": [-2.3, 0.5, 2.4], "RPBE": [-1.9, 0.8, 2.7], "range": [2.6, 2.1, 1.8], "range_without_RPBE": [2.6, 2.1, 1.8]}}}, "in_rev-vdW-DF2": {"apart": {"CH3NC(CH3)N*": "N to 1 Al; N to 2 Al", "CH3NC(CH2)N*": "C to 1 Al; N to 2 Al; N to 1 Al", "H*": "H to 1 Al"}, "along_the_path": {"before": {"eV_against_the_top_on_the_structures_mesh": -1.23, "parting_C7–H9_Å": 1.1, "bonded": "N to 1 Al; N to 2 Al"}, "top": {"eV_against_the_top_on_the_structures_mesh": 0.0, "parting_C7–H9_Å": 1.55, "bonded": "N to 1 Al; C to 1 Al; H to 1 Al; N to 2 Al"}, "after": {"eV_against_the_top_on_the_structures_mesh": -1.33, "parting_C7–H9_Å": 2.6, "bonded": "N to 1 Al; C to 1 Al (×2); H to 1 Ru; N to 2 Al"}}, "at_the_top": {"bonds_to_the_slab_Å": {"N5–Al(s)": [1.94], "C7–Al(s)": [2.53], "H9–Al(s)": [1.81], "N11–Al(s)": [1.93, 1.93]}, "own_bonds_Å": {"C1–N5": 1.46, "N5–C6": 1.37, "C6–C7": 1.45, "C6–N11": 1.36}, "bader_charge_e": -2.27, "bader_charges_e": {"C1": 0.33, "N5": -1.35, "C6": 0.86, "C7": -0.24, "N11": -1.68}, "work_function_eV": {"clean": 3.36, "with_it": 3.37}, "largest_move_of_a_slab_atom_Å": 0.17, "wavenumbers_cm-1": "1304i 98 148 173 201 203 266 293 342 382 542 643 664 679 862 912 970 1002 1082 1110 1131 1305 1327 1375 1408 1429 1444 1453 2828 2943 2987 2996 3065", "structure_Å": "C1 0.00 0.00 2.94; H2 -0.43 -0.16 3.94; H3 -0.14 1.07 2.68; H4 1.08 -0.18 3.00; N5 -0.57 -0.92 1.97; C6 -1.93 -1.07 1.94; C7 -2.85 -0.03 2.35; H8 -3.79 -0.37 2.80; H9 -3.70 0.23 1.08; H10 -2.45 0.85 2.87; N11 -2.47 -2.09 1.22; Al(s) 0.09 -0.99 0.15; Al(s) -2.35 0.79 0.02; Al(s) -4.03 -1.92 0.09; Al(s) -1.63 -3.41 0.09"}}, "doubts": ["Some of these results are doubtful; see the notes after them."], "notes_on_the_results": {"doubts": ["CH3NC(CH3)N* had the program's warning on its electronic state: density in vacuum."]}, "run_times": ["a search for a fragment's poses with the learned potential PET-MAD (95 atoms): 481 s on 16 vCPUs (AMD EPYC).", "a search for a step's saddles with the learned potential PET-MAD (95 atoms): 1,060 s on 16 vCPUs (Intel Xeon).", "rev-vdW-DF2 search for a saddle and its ends in our DFT code, with the learned potential PET-MAD choosing the steps (95 atoms): 873 s on 16 vCPUs (Intel Xeon).", "rev-vdW-DF2 relaxation of a slab in our DFT code (84 atoms): 28 s on 16 vCPUs (AMD EPYC).", "rev-vdW-DF2 single point on a slab in our DFT code, with a search for lower electronic states, 3 runs (84 to 95 atoms): 16 to 222 s each on 16 vCPUs (AMD EPYC).", "r²SCAN+rVV10 single point on a slab in our DFT code, with a search for lower electronic states, 2 runs (84 to 95 atoms): 105 to 294 s each on 16 vCPUs (AMD EPYC, Intel Xeon).", "optB88-vdW single point on a slab in our DFT code, with a search for lower electronic states, 2 runs (84 to 95 atoms): 30 to 46 s each on 16 vCPUs (AMD EPYC).", "RPBE single point on a slab in our DFT code, with a search for lower electronic states, 2 runs (84 to 95 atoms): 25 to 53 s each on 16 vCPUs (AMD EPYC).", "searches for saddles and their ends with a learned potential, and not DFT (95 atoms): 22 s on one shared H100.", "rev-vdW-DF2 force constants of an adsorbate by finite differences in our DFT code, 2 runs (95 atoms): 431 to 488 s each on 16 vCPUs (AMD EPYC)."]}